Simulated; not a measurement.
{"formula": "K6CdF8", "space_group": "Fm-3m", "property": "phonon spectrum", "method": {"name": "harmonic phonons by finite displacements in r²SCAN", "program": "The DFT code for the forces and phonopy 4.13 for the interpolation, with our own scripts for the force constants and sums", "known_error": "In our tests of r²SCAN on insulators without moments, the highest optical frequency at Γ, without any longitudinal shift, was typically 1.3% from the measured one (91 crystals) and the entropy at 298 K 1.2% (62), with nine in ten within about 6 and 4%, but one soft polar mode was 30% too low."}, "notes": ["The force constants are from frozen waves at 3 distinct wavevectors, on a superlattice that is at least 14 Å across.", "The LO–TO splitting is from Born charges and ε∞ found by perturbation theory with r²SCAN.", "The sums over the modes are given whether or not the crystal survives to each temperature, and leave out anharmonicity and thermal expansion.", "An instability between the calculated wavevectors could be missed, as could a weak one to a uniform strain.", "The Debye temperature is that of a Debye spectrum with the same mean frequency, and can lie far from the usual one, which rests on the sound waves.", "The dispersion's lines are in the reciprocal axes of the conventional cell, and run from Γ up to the wave that doubles the primitive cell. A point with * is interpolated, which is least sure for the lowest branches, and can make a real mode imaginary. At ζ = 0 the longitudinal modes have their shift for that direction.", "The remaining notes are on the crystal's structure and ground state.", "The gap of a halide in r²SCAN is typically 25 to 35% too narrow, by our tests."], "values": {"has_imaginary_modes": false, "highest_frequency_cm-1": 360, "optical_frequencies_at_gamma_cm-1": [69, 69, 69, 82, 82, 82, 114, 114, 114, 128, 128, 142, 142, 142, 168, 168, 168, 186, 186, 186, 191, 191, 191, 201, 201, 201, 206, 206, 206, 206, 217, 217, 217, 228, 228, 262, 262, 262, 295, 295, 295, 359], "frequencies_at_zone_boundary_cm-1": {"X": [50, 50, 58, 58, 90, 95, 99, 99, 104, 104, 106, 128, 136, 136, 136, 143, 150, 150, 155, 168, 177, 177, 184, 184, 186, 186, 196, 203, 203, 213, 213, 215, 222, 222, 224, 225, 251, 251, 255, 255, 282, 300, 300, 308, 360], "L": [55, 55, 70, 85, 85, 85, 85, 87, 109, 116, 123, 123, 126, 126, 133, 142, 142, 159, 162, 162, 173, 177, 178, 178, 197, 198, 198, 200, 200, 204, 204, 207, 212, 226, 226, 235, 235, 249, 249, 268, 289, 291, 291, 341, 360]}, "dispersion_cm-1": {"(ζ, 0, 0)": {"ζ = 0": [0, 0, 0, 69, 69, 69, 82, 82, 83, 114, 114, 114, 128, 128, 142, 142, 142, 168, 168, 168, 186, 186, 189, 191, 191, 191, 201, 201, 201, 205, 206, 206, 217, 217, 217, 228, 228, 262, 262, 262, 270, 295, 295, 349, 359], "ζ = 1/2*": [33, 33, 67, 67, 67, 87, 89, 89, 105, 113, 113, 120, 124, 128, 133, 133, 151, 168, 170, 170, 176, 176, 186, 187, 191, 191, 199, 203, 203, 204, 209, 209, 216, 217, 217, 227, 242, 259, 259, 262, 271, 298, 298, 334, 360], "ζ = 1": [50, 50, 58, 58, 90, 95, 99, 99, 104, 104, 106, 128, 136, 136, 136, 143, 150, 150, 155, 168, 177, 177, 184, 184, 186, 186, 196, 203, 203, 213, 213, 215, 222, 222, 224, 225, 251, 251, 255, 255, 282, 300, 300, 308, 360]}, "(ζ, ζ, 0)": {"ζ = 0": [0, 0, 0, 69, 69, 69, 82, 82, 83, 114, 114, 114, 128, 128, 142, 142, 142, 168, 168, 168, 186, 186, 189, 191, 191, 191, 201, 201, 201, 205, 206, 206, 217, 217, 217, 228, 228, 262, 262, 262, 270, 295, 295, 349, 359], "ζ = 1/2*": [49, 56, 69, 77, 80, 84, 91, 93, 104, 111, 114, 119, 127, 131, 136, 136, 151, 156, 170, 172, 172, 176, 177, 178, 193, 195, 197, 199, 202, 205, 208, 212, 217, 220, 222, 232, 241, 243, 260, 268, 274, 291, 303, 334, 360], "ζ = 1": [50, 50, 58, 58, 90, 95, 99, 99, 104, 104, 106, 128, 136, 136, 136, 143, 150, 150, 155, 168, 177, 177, 184, 184, 186, 186, 196, 203, 203, 213, 213, 215, 222, 222, 224, 225, 251, 251, 255, 255, 282, 300, 300, 308, 360]}, "(ζ, ζ, ζ)": {"ζ = 0": [0, 0, 0, 69, 69, 69, 82, 82, 83, 114, 114, 114, 128, 128, 142, 142, 142, 168, 168, 168, 186, 186, 189, 191, 191, 191, 201, 201, 201, 205, 206, 206, 217, 217, 217, 228, 228, 262, 262, 262, 270, 295, 295, 349, 359], "ζ = 1/4*": [36, 36, 56, 70, 79, 79, 85, 85, 96, 111, 117, 117, 129, 129, 137, 137, 142, 172, 172, 172, 175, 179, 179, 183, 194, 194, 199, 202, 202, 204, 205, 205, 215, 218, 218, 233, 233, 256, 256, 266, 280, 294, 294, 345, 360], "ζ = 1/2": [55, 55, 70, 85, 85, 85, 85, 87, 109, 116, 123, 123, 126, 126, 133, 142, 142, 159, 162, 162, 173, 177, 178, 178, 197, 198, 198, 200, 200, 204, 204, 207, 212, 226, 226, 235, 235, 249, 249, 268, 289, 291, 291, 341, 360]}}, "density_of_states": {"bin_width_cm-1": 20, "percent_of_modes": [0, 1, 3, 6, 8, 7, 10, 5, 12, 10, 13, 7, 5, 5, 3, 2, 1, 2, 1]}, "mean_frequency_cm-1": 178, "mean_frequency_by_element_cm-1": {"K": 137, "Cd": 132, "F": 214}, "debye_temperature_of_the_mean_frequency_K": 341, "widest_gap_cm-1": 10, "branch_groups": [{"branches": 44, "range_cm-1": [0, 349], "kinetic_energy_percent": {"F": 52, "K": 41}}, {"branches": 1, "range_cm-1": [359, 360], "kinetic_energy_percent": {"F": 97}}], "zero_point_energy_meV_per_atom": 33.0, "vibrational_free_energy_meV_per_atom": {"50 K": 33, "100 K": 29, "200 K": 11, "298 K": -17, "600 K": -147, "1000 K": -379}, "vibrational_entropy_J_per_K_mol_atoms": {"50 K": 3.0, "100 K": 10.4, "200 K": 23.3, "298 K": 32.3, "600 K": 49.0, "1000 K": 61.7}, "isochoric_heat_capacity_J_per_K_mol_atoms": {"50 K": 6.4, "100 K": 15.0, "200 K": 21.5, "298 K": 23.3, "600 K": 24.5, "1000 K": 24.8}, "isochoric_specific_heat_at_298_K_J_per_g_K": 0.699, "mean_on_site_force_constant_N_per_m": {"K": 50, "Cd": 173, "F": 56}, "rms_displacement_along_one_axis_at_298_K_Å": {"K": 0.133, "Cd": 0.108, "F": 0.131}, "rms_displacement_along_one_axis_at_0_K_Å": {"K": 0.061, "Cd": 0.041, "F": 0.07}}, "structure": {"cell": {"a": 10.55}, "sites": [["K", "24d", 0, 0.25, 0.25], ["Cd", "4a", 0, 0, 0], ["F", "8c", 0.25, 0.25, 0.25], ["F", "24e", 0.2133, 0, 0]], "relaxed_in": "r²SCAN", "starting_structure": "a calculated one, made by putting other elements into a structure from the Materials Project or the Crystallography Open Database and relaxing it with the learned potential PET-OMat"}, "ground_state": {"method": "r²SCAN", "program": "dft", "energy_above_hull_meV_per_atom": 3, "magnetic_order": "none"}, "notes_on_the_results": {"notes": ["The optical frequencies at Γ are without the shift of the longitudinal modes, which takes none above the highest.", "The zone's boundary is listed only where a wave doubles the cell. The softest mode there has 72% of its kinetic energy on K and 28% on F, and moves the atoms mostly across the wavevector. K moves furthest."]}, "run_times": {"this_property": ["r²SCAN single point, 7 runs (15 atoms, 4×4×4 k-mesh): 20 to 56 s each on 4 vCPUs (Intel Xeon), summing to 5.6 min.", "r²SCAN single point, 11 runs (30 atoms, 32 k-points): 14 to 26 s each on 16 vCPUs (Intel Xeon), summing to 3.9 min.", "r²SCAN DFPT permittivity and Born charges with their ground state (15 atoms, 3×3×3 k-mesh, further k-points of its own for the field's response): 49 s on 4 vCPUs (Intel Xeon).", "phonopy, phonon spectrum and thermal properties from given force constants (15 atoms): 4 s on 4 vCPUs (AMD EPYC).", "phonopy, phonon density of states from given force constants (15 atoms): 2 s on 4 vCPUs (AMD EPYC).", "phonopy, phonon dispersion from given force constants (15 atoms): 2 s on 4 vCPUs (AMD EPYC).", "Together these used 88 vCPU-minutes."]}}